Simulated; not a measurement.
{"formula": "BaLa2In2S7", "space_group": "Pbam", "property": "Seebeck coefficient against doping and temperature", "of": {"carriers": "holes"}, "method": {"name": "Boltzmann equation at a constant relaxation time, on r²SCAN's bands with spin–orbit coupling", "program": "The DFT code and BoltzTraP2 26.3.1", "known_error": "In our only tests with gaps over 1 eV in r²SCAN, on three oxides and TiCoSb, whose gaps reach 2.2 eV, it fell short of all 14 measured coefficients, typically by a third. Our checks add no k-points between the lines that a note describes, so a value can occasionally be off by several times what they show, above all where many bands cross near an edge, as in a supercell."}, "notes": ["Each mass is that of one parabolic band with as many holes and the same conductivity or Seebeck coefficient.", "The values without an axis are for grains of all orientations side by side.", "While one sign of carrier conducts, the coefficient depends on how the relaxation time changes with energy, and not on its length. The second set of values has scattering in proportion to the density of states, which in doped crystals missed measurements by more, nearly always falling short, and sometimes had the wrong sign.", "Doping only moves the Fermi level in the static crystal's bands, which is crude at 10²¹ per cm³. Phonon drag and polarons are left out, and whether the crystal can be so doped or so heated isn't calculated.", "The remaining notes are on the crystal's structure and ground state.", "The gap in r²SCAN is typically 20 to 30% too narrow, by our tests."], "caution": "Some of these results are doubtful; see the notes after them.", "structure": {"cell": {"a": 11.678, "b": 12.505, "c": 4.09}, "sites": [["Ba", "2a", 0, 0, 0], ["La", "4g", 0.1195, 0.3551, 0], ["In", "4h", 0.2087, 0.6212, 0.5], ["S", "2d", 0, 0.5, 0.5], ["S", "4g", 0.1402, 0.7141, 0], ["S", "4h", 0.0861, 0.1944, 0.5], ["S", "4h", 0.2136, 0.9373, 0.5]], "relaxed_in": "r²SCAN", "starting_structure": "a calculated one from the Open Quantum Materials Database"}, "values": {"net_doping_per_cm3": [1e+18, 1e+19, 1e+20, 1e+21], "seebeck_coefficient_microvolt_per_K": {"300 K": [480, 286, 127, 99], "600 K": [641, 444, 263, 136], "900 K": [727, 530, 336, 165]}, "seebeck_coefficient_with_scattering_by_density_of_states_microvolt_per_K": {"300 K": [413, 219, 50, -30], "600 K": [528, 330, 142, 8], "900 K": [609, 411, 217, 56]}, "seebeck_coefficient_by_axis_microvolt_per_K": {"a": {"300 K": [474, 280, 120, 110], "600 K": [637, 440, 260, 135], "900 K": [720, 522, 328, 154]}, "b": {"300 K": [483, 290, 133, 76], "600 K": [644, 447, 266, null], "900 K": [745, 548, 355, null]}, "c": {"300 K": [497, 304, 146, 82], "600 K": [652, 456, 271, 132], "900 K": [740, 542, 348, 178]}}, "conductivity_over_relaxation_time_1e18_per_ohm_m_s": {"300 K": [0.036, 0.35, 2.9, 15], "600 K": [0.021, 0.2, 1.9, 12], "900 K": [0.014, 0.13, 1.3, 10]}, "conductivity_over_relaxation_time_by_axis_1e18_per_ohm_m_s": {"a": {"300 K": [0.076, 0.74, 5.7, 29], "600 K": [0.041, 0.41, 3.7, 24], "900 K": [0.026, 0.26, 2.5, 20]}, "b": {"300 K": [0.013, 0.13, 1.1, 5.0], "600 K": [0.0077, 0.076, 0.7, null], "900 K": [0.0053, 0.053, 0.51, null]}, "c": {"300 K": [0.02, 0.2, 1.8, 10], "600 K": [0.013, 0.13, 1.2, 8.2], "900 K": [0.0089, 0.089, 0.86, 7.0]}}, "undoped_seebeck_coefficient_microvolt_per_K": {"900 K": -735}, "undoped_seebeck_coefficient_with_scattering_by_density_of_states_microvolt_per_K": {"900 K": -966}, "undoped_seebeck_coefficient_by_axis_microvolt_per_K": {"a": {"900 K": -378}, "b": {"900 K": -939}, "c": {"900 K": -876}}, "undoped_conductivity_over_relaxation_time_1e18_per_ohm_m_s": {"900 K": 9.9e-05}, "undoped_conductivity_over_relaxation_time_by_axis_1e18_per_ohm_m_s": {"a": {"900 K": 9.6e-05}, "b": {"900 K": 9.1e-05}, "c": {"900 K": 0.00011}}, "undoped_carriers_of_each_sign_per_cm3": {"900 K": 1100000000000000.0}, "fermi_level_below_the_valence_band_top_eV": {"300 K": [-0.08, -0.02, 0.07, 0.19], "600 K": [-0.25, -0.13, 0.0, 0.15], "900 K": [-0.45, -0.27, -0.09, 0.11]}, "conductivity_mass_in_electron_masses": {"300 K": [0.78, 0.79, 0.98, 1.9], "600 K": [1.4, 1.4, 1.5, 2.3], "900 K": [2.1, 2.1, 2.2, 2.8]}, "seebeck_mass_in_electron_masses": {"300 K": [0.9, 0.91, 1.0, 3.6], "600 K": [1.6, 1.6, 1.8, 2.7], "900 K": [2.0, 2.0, 2.1, 2.3]}, "highest_power_factor_over_relaxation_time_1e10_W_per_m_K2_s": {"300 K": 14, "600 K": 23, "900 K": 28}, "doping_at_that_power_factor_per_cm3": {"300 K": 1e+21, "600 K": 1e+21, "900 K": 9e+20}, "seebeck_coefficient_at_that_power_factor_microvolt_per_K": {"300 K": 99, "600 K": 138, "900 K": 170}, "with_a_coefficient_of_at_least_100_microvolt_per_K": {"highest_power_factor_over_relaxation_time_1e10_W_per_m_K2_s": {"300 K": 14}, "doping_at_that_power_factor_per_cm3": {"300 K": 1e+21}, "seebeck_coefficient_at_that_power_factor_microvolt_per_K": {"300 K": 100}}, "gap_of_these_bands_eV": 1.76}, "ground_state": {"method": "r²SCAN", "program": "dft", "energy_above_hull_meV_per_atom": 0, "magnetic_order": "none"}, "notes_on_the_results": {"notes": ["The bands have a gap of 1.76 eV, against a gap of 1.77 eV without spin–orbit coupling. r²SCAN puts empty f bands too low and filled ones too high, so these results would be unreliable if the narrow f bands of La lay near a band edge, which this calculation doesn't tell.", "The sums count the calculated bands' states within 1.2 eV of the band edges, with BoltzTraP2's limit on the Fermi function's argument (fd._FD_XMAX) set to 60. For the second set, our script finds the mean squared velocity at each energy in bins of 0.005 meV, on up to eight randomly shifted k-meshes.", "BoltzTraP2 interpolated the bands from 245 k-points that symmetry leaves distinct, and misses further points near the edges by about 4 meV. The crystal's lattice planes lie up to 12.5 Å apart, so each k-point near a band edge was put on a line of 12 across the zone, at right angles to those planes. As a check, the sums were repeated with lines of half as many, and with a Fourier series that is smoother from one line to the next, each time with other random shifts. That changes the given tables of Seebeck coefficients and conductivities by 5% or less, with a coefficient's size taken as at least 86 μV/K and at most 500. Any that it changes by over 5%, or doesn't give, is null, as is an axis's coefficient wherever its conductivity is. So is any mass or power factor that rests on one, or itself changes by over 10%, or whose best doping isn't settled.", "The undoped values hang on the gap, and the coefficient above all on the assumption that electrons and holes have the same relaxation time. At 900 K they hold only for a perfect crystal, since a real one's defects can outnumber so few carriers. At 300 and 600 K so few carriers cross the gap that they aren't given.", "The highest power factor is sought among the dopings of 10¹⁷ to 10²¹ per cm³ that give the coefficient the carriers' own sign, and leave the Fermi level within 0.5 eV of the gap. At 300 K it is still rising at one of those limits. At 300 K its coefficient is under 100 μV/K in size, so the carriers' own conduction of heat would leave a poor thermoelectric."]}, "run_times": {"this_property": ["r²SCAN+SOC single point with band energies, 3 runs (24 atoms, 20 k-points): from 47 s (bands at 21 k-points) to 1.7 min (bands at 24 k-points) on 16 vCPUs (Intel Xeon), summing to 3.9 min.", "r²SCAN+SOC single point with band energies (24 atoms, 20 k-points, bands at 155 k-points): 5.1 min on 16 vCPUs (Intel Xeon).", "BoltzTraP2, band interpolation and Boltzmann transport, 3 runs (24 atoms, 20 bands): from 7 s (245 irreducible k-points) to 11 s (167 irreducible k-points) on 4 vCPUs (AMD EPYC), summing to 27 s.", "Together these used 2.4 vCPU-hours."]}}